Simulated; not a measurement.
{"formula": "ZrP", "space_group": "P6_3/mmc", "property": "surface energy and work function", "of": {"face": "(1 0 -1 1)", "termination": "half a plane of P, with P at 0.26 Å and Zr at 0.88 Å beneath it as cut"}, "method": {"name": "r²SCAN on a slab", "program": "dft", "known_error": "In our r²SCAN tests, work functions were 0.2 eV too low on average and up to 0.7 (37 faces of 16 crystals), and five elements' mean surface energies within 21% of measurement; compounds' are untested."}, "notes": ["The surface stress is rough: in our test on one face of a metal, it went from 0.8 to 1.9 N/m with the mesh and the thickness.", "The cut leaves half of one plane on each side, and a face that ends in a whole plane can have very different values.", "The cut breaks 22.9 Zr–Zr (3.62 to 3.71 Å) and 18.7 Zr–P (2.59 to 2.72 Å) bonds per nm², for the two new faces together.", "The slab is bare and stoichiometric. A learned potential (PET-OMat) chose its cut and starting positions, from which r²SCAN relaxed it. A reconstruction may have been missed, and no other thickness was tried."], "caution": "The crystal's structure or ground state is in some doubt; see the notes after the results.", "structure": {"cell": {"a": 3.71, "c": 12.558}, "sites": [["Zr", "4f", "1/3", "2/3", 0.616], ["P", "2a", 0, 0, 0], ["P", "2c", "1/3", "2/3", 0.25]], "relaxed_in": "r²SCAN", "starting_structure": "a calculated one from the Materials Project", "slab": {"atoms": 64, "thickness_A": 12.5, "surface_cell": {"a": 7.42, "b": 13.09, "gamma": 81.9}}}, "values": {"surface_energy_J_per_m2": 1.6, "work_function_eV": 4.39, "tensile_surface_stress_averaged_over_directions_N_per_m": 0.7, "outer_atoms_move_out_from_slab_middle_A": {"P": 0.03}}, "ground_state": {"method": "r²SCAN", "program": "dft", "energy_above_hull_meV_per_atom": 0, "magnetic_order": "none"}, "notes_on_the_results": {"notes": ["Another cut of this face gives 1.59 J/m², as the mean of its two sides.", "The remaining notes are on the crystal's structure and ground state.", "Learned potentials relaxed some other structures of this formula and put them higher, and DFT didn't calculate them, so one may still be lower."]}, "run_times": {"this_property": ["The learned potential PET-OMat, first guess at the structure, which DFT may not use (8 atoms): 11 s on 4 vCPUs (AMD EPYC).", "The learned potential PET-OMat, screening and relaxations of candidate slabs, 3 runs (at most 112 atoms): from 16 s (1 face) to 2.0 min (13 faces) on 16 vCPUs, summing to 3.0 min.", "r²SCAN relaxation in a fixed cell, 4 runs (cell with vacuum): from 23 s (16 atoms, 60 k-points, 5 steps) to 97 s (32 atoms, 30 k-points, 6 steps) on 16 vCPUs (AMD EPYC), summing to 3.6 min.", "r²SCAN single point, 6 runs: from 15 s (16 atoms, 810 k-points) to 1.8 min (64 atoms, 40 k-points, cell with vacuum) on 16 vCPUs (AMD EPYC), summing to 4.8 min.", "r²SCAN single point, 2 runs (8 atoms, 1,575 k-points): 52 to 85 s each on 4 vCPUs (AMD EPYC).", "Together these used 3.2 vCPU-hours.", "These runs were for 4 cuts of its faces together."]}}